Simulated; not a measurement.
{"formula": "NiFe3Sn2(PO4)6", "space_group": "R3", "property": "Mössbauer parameters", "of": {"nucleus": "119Sn"}, "method": {"name": "r²SCAN", "program": "dft", "known_error": "In our tests its isomer shifts missed 27 measured ones by 0.12 mm/s on average, and its splittings were typically a quarter off, and too large for tin(II)."}, "notes": ["The parameters are for atoms at rest. Velocities are for the γ ray of 23.87 keV. They are calculated without the U, on the structure and in the magnetic order that r²SCAN+U gave. The splitting has the sign of eQVzz, for the excited level's tabulated quadrupole moment Q of −132 mb (Stone, IAEA, INDC(NDS)-0833, 2021). A site's number counts its element's sites in the structure's order.", "The hyperfine field rests on the calculated magnetic order, leaves out its orbital and dipolar parts, and isn't given as a value. At Sb in Pd₂MnSb it was 15% too large (Phys. Rev. C 13, OSTI 7362589).", "The isomer shift is against CaSnO₃ or SnO₂, from the density at the nucleus by a straight line that is fitted to the measured shifts of 27 sites. How well it ranks similar crystals hasn't been tested.", "Spin–orbit coupling is left out, which can move the gradients at and beside Sn. In our tests it moved some heavy elements' by next to nothing, and Bi's in Bi₂Se₃ by over half.", "The gradients are those of the magnetic state, whose order, uneven filling of the orbitals or slight distortion can give a site a gradient or an asymmetry that the structure's symmetry forbids.", "The remaining notes are on the crystal's structure and ground state.", "In our tests on oxides, the gap in r²SCAN with a U missed measured ones by 0.5 eV on average, and was about as often too wide as too narrow.", "r²SCAN+U can choose the wrong magnetic order, or give one to a crystal that really has none."], "caution": "Some of these results are doubtful; see the notes after them.", "structure": {"cell": {"a": 8.666, "c": 20.202}, "sites": [["Ni", "3a", 0, 0, -0.0004], ["Fe", "3a", 0, 0, 0.2016], ["Fe", "3a", 0, 0, 0.5067], ["Fe", "3a", 0, 0, 0.7009], ["Sn", "3a", 0, 0, 0.3541], ["Sn", "3a", 0, 0, 0.8517], ["P", "9b", 0.0002, 0.3029, 0.605], ["P", "9b", 0.0346, 0.6643, 0.7687], ["O", "9b", 0.0189, 0.8111, 0.1636], ["O", "9b", 0.0075, 0.2204, 0.6688], ["O", "9b", 0.0005, 0.1688, 0.2793], ["O", "9b", 0.0087, 0.828, 0.7824], ["O", "9b", 0.1262, 0.669, 0.7059], ["O", "9b", 0.1413, 0.4594, 0.2115], ["O", "9b", 0.1662, 0.6706, 0.0948], ["O", "9b", 0.1628, 0.4921, 0.5904]], "relaxed_in": "r²SCAN+U (U = 2.4 eV on Ni and 2.5 eV on Fe)", "starting_structure": "a calculated one from the Materials Project"}, "values": {"sites": {"Sn1": {"isomer_shift_mm_per_s": 0.07, "quadrupole_splitting_mm_per_s": 0.66, "Vzz_1e21_V_per_m2": -7.93, "asymmetry": 0, "Vzz_axis": "along c", "contact_hyperfine_field_T": null}, "Sn2": {"isomer_shift_mm_per_s": -0.1, "quadrupole_splitting_mm_per_s": 0.38, "Vzz_1e21_V_per_m2": -4.54, "asymmetry": 0, "Vzz_axis": "along c", "contact_hyperfine_field_T": null}}, "mean_isomer_shift_mm_per_s": -0.02}, "ground_state": {"method": "r²SCAN+U", "program": "dft", "energy_above_hull_meV_per_atom": 86, "magnetic_order": "ferrimagnetic"}, "notes_on_the_results": {"notes": ["At Sn1 the calculation gives a contact hyperfine field of −2.8 T, counted as positive along the crystal's net spin moment.", "At Sn2 the calculation gives a contact hyperfine field of +1.2 T, counted as positive along the crystal's net spin moment.", "By Löwdin's projections, Sn1's valence shell holds 0.83 s and 1.35 p electrons, of which the p orbital along the axis of Vzz holds 0.50 electrons, and the two across it 0.43 each on average; Sn2's valence shell holds 0.80 s and 1.36 p electrons, of which the p orbital along the axis of Vzz holds 0.49 electrons, and the two across it 0.44 each on average. These counts move charge from anions to cations, so they compare only between sites with like neighbours, and to about 0.03 electron. In our tests an imbalance of under 0.2 electron followed the gradient poorly. In a few test crystals an s electron was worth about +3.6 mm/s of shift, and a p electron −0.4.", "By the DFT code in r²SCAN the crystal is a metal, with moments of up to 3.83 μB, so these values are of another state than the DFT code's in r²SCAN+U.", "The remaining notes are on the crystal's structure and ground state.", "The electrons with a U may settle in several states, and this is the lowest that a search found in this cell."]}, "run_times": {"this_property": ["r²SCAN single point, 3 runs (36 atoms, spin-polarised): from 22 s (3×3×3 k-mesh) to 3.3 min (6×6×6 k-mesh) on 16 vCPUs (AMD EPYC), summing to 6.0 min.", "r²SCAN single point with electric field gradients, 2 runs (36 atoms, spin-polarised): 66 s (5×5×5 k-mesh) and 1.9 min (6×6×6 k-mesh) on 16 vCPUs (AMD EPYC).", "Together these used 2.4 vCPU-hours."]}}